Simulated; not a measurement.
{"formula": "FeRhSbO6", "space_group": "P-31c", "property": "relaxed structure and formation energy", "method": {"name": "r²SCAN+U (U = 2.5 eV on Fe)", "program": "dft", "known_error": "On oxides and halides with a U in our tests, it missed measured formation enthalpies by 0.03 eV per atom and volumes by 1% on average. Its competing phases and elements may have used any of our builds. Put on one zero, their energies agreed within 0.13 meV per atom in nine of ten, but about one magnetic run in fifty ended in another state."}, "notes": ["A learned potential took the relaxation's first steps, and DFT finished it. No distortion of lower symmetry was looked for, except any that an order of spins or orbitals brings, so the crystal may be unstable against one.", "The values with spin–orbit coupling rest on a further run, with no atom moved and the spins started along c. All the others leave it out.", "The hull is built from a list of measured and predicted phases of these elements, in the same method. Most of those were relaxed by a learned potential and then loosely by DFT, which in a few left the potential's cell as it was.", "The energies of the metals with a U, and of O₂, F₂ and Cl₂, each have a shift that is fitted to measured formation enthalpies.", "The states at the Fermi level are averaged over about 0.1 eV.", "Our list of phases has no other structure of this formula, so none was compared.", "The magnetic orders were compared without spin–orbit coupling, which is strong on Rh, and can change which is lowest.", "r²SCAN+U can choose the wrong magnetic order, or give one to a crystal that really has none."], "caution": "Some of these results are doubtful; see the notes after them.", "structure": {"cell": {"a": 5.103, "c": 8.679}, "sites": [["Fe", "2b", 0, 0, 0], ["Rh", "2c", "1/3", "2/3", 0.25], ["Sb", "2d", "2/3", "1/3", 0.25], ["O", "12i", 0.0007, 0.3399, 0.1282]], "relaxed_in": "r²SCAN+U (U = 2.5 eV on Fe)", "before_relaxation": {"source": "a calculated one from the Alexandria database", "space_group": "P-31c", "cell": {"a": 5.167, "c": 8.785}, "sites": [["Fe", "2b", 0, 0, 0], ["Rh", "2c", "1/3", "2/3", 0.25], ["Sb", "2d", "2/3", "1/3", 0.25], ["O", "12i", 0.0008, 0.3398, 0.1276]]}}, "values": {"formation_energy_eV_per_atom": -1.36, "energy_above_hull_meV_per_atom": 120, "band_gap_eV": 0.0, "states_at_fermi_level_per_eV_per_atom": 0.25, "unenhanced_sommerfeld_coefficient_mJ_per_K2_per_mol_of_atoms": 0.58, "density_g_per_cm3": 6.39, "volume_Å3_per_atom": 10.88, "magnetic_order": "ferrimagnetic", "kind_of_order_is_decided_in_this_method": false, "net_moment_μB_per_formula_unit": 1.0, "formation_energy_with_spin_orbit_eV_per_atom": -1.357, "band_gap_with_spin_orbit_eV": 0.0, "states_at_fermi_level_with_spin_orbit_per_eV_per_atom": 0.25, "dimensions_of_bonding": 3, "is_polar": false, "nearest_neighbours_Å": {"Rh–O": 1.99, "Sb–O": 1.99, "Fe–O": 2.06}, "neighbours": {"Fe": "6 O at 2.06 Å [FeO₆ octahedron, angles 86 to 94°]", "Rh": "6 O at 1.99 Å [RhO₆ octahedron, angles 85 to 94°]", "Sb": "6 O at 1.99 Å [SbO₆ octahedron, angles 84 to 94°]", "O": "1 Rh at 1.99 Å, 1 Sb at 1.99 Å and 1 Fe at 2.06 Å"}, "shortest_distances_of_other_pairs_Å": {"Rh–Sb": 2.95, "Fe–Rh": 3.66, "Fe–Sb": 3.66}, "lowest_mixture_of_other_formulas": [{"formula": "FeSbO4", "space_group": "I4_1md", "share_of_atoms": 0.667, "formation_energy_eV_per_atom": -1.694, "structure_is_from": "the Materials Project"}, {"formula": "RhO2", "space_group": "P4_2/mnm", "share_of_atoms": 0.333, "formation_energy_eV_per_atom": -1.055, "structure_is_from": "the Materials Project"}], "energy_above_that_mixture_meV_per_atom": 120}, "notes_on_the_results": {"notes": ["Through its 6 O, Fe shares corners with 6 Rh and 6 Sb. Through its 6 O, Rh shares edges with 3 Sb, and corners with 6 Fe. Through its 6 O, Sb shares edges with 3 Rh, and corners with 6 Fe.", "The formation energy is relative to Fe's fitted energy, fcc Rh, rhombohedral Sb and O₂'s fitted energy.", "The magnetic order is undecided, since the lowest states are too close to rank with confidence.", "The Rh ions lie on a symmetry axis and, by a rough count from the net moment, may have their d level partly filled, and no run started from a Jahn–Teller distortion that alternates from ion to ion. So r²SCAN+U could have missed a gap that needs such a distortion, or an order of the orbitals or charges.", "Occupations of the d shells' natural orbitals, out of 1 for each spin, with U = 2.5 eV on Fe: Fe, majority 1.00 × 3, 0.99 × 2 and minority 0.23 × 2, 0.12, 0.08 × 2.", "The electrons with a U may settle in several states, and this is the lowest that a search found in this cell.", "It has no gap, as the valence and conduction bands overlap, by at least 0.25 eV.", "With spin–orbit coupling it has no gap, as the valence and conduction bands, of both spins together, overlap by at least 0.24 eV. Without it there is none, as they overlap by at least 0.25 eV. The two overlaps come from different k-points, so a change in them needn't all be the coupling's.", "The crystal comes out as a metal with its U, which suits insulators: a U favours moments, and an order of charges or orbitals that would open a gap can be missed."]}, "run_times": {"relaxation_and_ground_state": ["The learned potential PET-OMat, first guess at the structure, which DFT may not use (18 atoms): 8 s on 4 vCPUs (Intel Xeon).", "r²SCAN+U single point, 5 runs (18 atoms): from 10 s (48 k-points, spin-polarised, light settings) to 14 s (196 k-points, light settings) on 4 vCPUs (AMD EPYC), summing to 60 s.", "r²SCAN+U single point, 17 runs (spin-polarised): from 8 s (18 atoms, 196 k-points, light settings) to 48 s (72 atoms, 48 k-points, light settings) on 16 vCPUs, summing to 6.2 min.", "r²SCAN+U search for the lowest filling of the orbitals, 2 runs (18 atoms, 18 k-points, spin-polarised, light settings): 12 to 66 s each on 4 vCPUs (AMD EPYC).", "r²SCAN+U relaxation (18 atoms, 320 k-points, spin-polarised, 5 steps): 28 s on 16 vCPUs (AMD EPYC).", "r²SCAN+U single point (18 atoms, 75 k-points, spin-polarised): 35 s on 4 vCPUs (AMD EPYC).", "r²SCAN+U single point with band energies, 5 runs (18 atoms, 600 k-points, spin-polarised): from 20 s (bands at 19 k-points) to 45 s (bands at 234 k-points) on 16 vCPUs (AMD EPYC), summing to 2.4 min.", "r²SCAN+U single point with density of states (18 atoms, 144 k-points, 1,152-point k-mesh for the density of states, spin-polarised): 25 s on 16 vCPUs (AMD EPYC).", "r²SCAN+U+SOC single point with density of states (18 atoms, 144 k-points, 1,152-point k-mesh for the density of states): 5.6 min on 16 vCPUs (AMD EPYC).", "r²SCAN+U+SOC single point with band energies (18 atoms, 144 k-points, bands at 17 k-points): 2.2 min on 16 vCPUs (AMD EPYC).", "Together these used 4.8 vCPU-hours."]}}